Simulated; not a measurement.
{"formula": "PbInS2Br", "space_group": "P2_1/m", "property": "refractive index and optical absorption", "method": {"name": "r²SCAN+rVV10 by independent particles, moved to HSE06's gap, without excitons, local fields, phonons or spin–orbit coupling", "program": "dft", "known_error": "In our tests on 54 crystals with direct gaps over 1.2 eV, it missed the refractive index measured below the gap by 3% on average, while Abbe numbers were about a quarter too high, and absorption near the edge was often only half the measured."}, "notes": ["Local fields would lower the index and the absorption most for light polarised perpendicular to its layers. In our tests on four layered semiconductors, that index less the one within the layers was 0.2 to 0.6 too high, so a large birefringence may be half the real one, and a small one many times too small or of the wrong sign. If p, d or f levels of Pb form a band edge, spin–orbit coupling mixes them, which can brighten a weak or forbidden transition, though not one that parity forbids, and can shrink the spread between polarisations.", "The onsets share the error of HSE06's gap. In our tests on 150 semiconductors to which it gave 1 to 4 eV, HSE06 missed the measured gap by 0.3 eV on average, and was up to about 1 eV too narrow in ionic ones.", "In our tests on five halides of Tl or Pb, HSE06's gap with the coupling was 0.4 to 1.0 eV narrower than the measured one.", "Coordinates of k are in the reciprocal axes of the conventional cell."], "caution": "Some of these results are doubtful; see the notes after them.", "values": {"refractive_index_at_long_wavelengths": 2.49, "electronic_permittivity": 6.18, "refractive_index_at_589_nm": 2.67, "refractive_index_at_589_nm_by_polarisation": {"at 24° from a": 2.54, "at 17° from c": 2.65, "along b": 2.81}, "birefringence_at_long_wavelengths": 0.19, "birefringence_at_589_nm": 0.262, "abbe_number": null, "onset_of_direct_absorption_at_1_per_μm_eV": 3.01, "onset_above_band_gap_eV": 0.72, "onset_of_direct_absorption_at_10_per_μm_eV": 3.55, "direct_absorption_at_589_nm_per_μm": 0, "efficiency_of_an_ideal_solar_cell_0.5_μm_thick_by_direct_absorption_percent": 4.2}, "structure": {"cell": {"a": 6.385, "b": 5.531, "c": 8.034, "beta": 83.46}, "sites": [["Pb", "2e", 0.2491, 0.25, 0.0908], ["In", "2e", 0.0856, 0.25, 0.642], ["S", "2e", 0.8917, 0.25, 0.9245], ["S", "2e", 0.9475, 0.25, 0.3699], ["Br", "2e", 0.4764, 0.25, 0.6882]], "relaxed_in": "r²SCAN+rVV10", "starting_structure": "a calculated one from the Alexandria database"}, "ground_state": {"method": "r²SCAN+rVV10", "program": "dft", "energy_above_hull_meV_per_atom": 87, "magnetic_order": "none"}, "notes_on_the_results": {"notes": ["Every transition is moved up by 0.50 eV, which makes the least direct gap 2.59 eV, as in HSE06. The band gap in HSE06 is 2.28 eV, and without phonons nothing is absorbed between the two.", "The transition across r²SCAN+rVV10's least direct gap, at a point near k = (0.25, 0, −0.06), is weak: its Kane energy 2|p|²/m is 0.05 eV, as a mean over polarisations. The first transition at that point whose mean Kane energy is 1 eV or more lies 0.92 eV higher.", "Direct absorption that is under 1 per μm, but can still matter in a thick piece, begins at the least direct gap of 2.59 eV.", "Some polarisation reaches 1 per μm at 2.87 eV, and at 3.34 eV all of them do, a spread of 0.47 eV. The first polarisation lies at 33° from a and the last along b, 90° apart.", "Up to 10 eV, the mean ε₂, smoothed by 0.1 eV, has a peak of 11 at 5.1 eV.", "The mean index rises by 0.1651 from 656 to 486 nm, for an Abbe number of 10.1, which doesn't count, since the crystal absorbs at or near those wavelengths.", "Sunlight (AM1.5G) offers 9.2 mA/cm² above the band gap of 2.28 eV, of which a film 500 nm thick on a mirror, with no reflection at its front, absorbs 2.3 by direct transitions. With only the radiative loss of a perfect absorber with that gap, a film's efficiency would be 4.2%. With so indirect a gap a real film also absorbs with a phonon's help, as silicon does, and could be far more efficient.", "Spin–orbit coupling, which is left out, narrows the least direct gap by 0.09 eV, and may move the onsets by as much.", "The remaining notes are on the crystal's structure and ground state.", "The crystal's relaxation moved far from the starting structure.", "Spin–orbit coupling narrows the gap in r²SCAN+rVV10 little, if at all. In our tests on such compounds of Pb, Bi or Po, that gap was typically 20 to 30% narrower than HSE06's, which may itself be too wide."]}, "run_times": {"this_property": ["HSE06 single point with band energies (10 atoms, 36 k-points, bands at 9 k-points): 22 s on 16 vCPUs (Intel Xeon).", "r²SCAN+rVV10 single point with independent-particle optics (10 atoms, 60 k-points, 30-point k-mesh for the optics, 97 bands, k·p interpolation between the k-points): 39 s on 4 vCPUs (Intel Xeon).", "r²SCAN+rVV10 single point with independent-particle optics (10 atoms, 60 k-points, 1 k-point for the optics, 19 empty bands): 24 s on 4 vCPUs (Intel Xeon).", "Together these used 10 vCPU-minutes."]}}